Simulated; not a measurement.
{"formula": "Nb3Si", "space_group": "P4_2/n", "property": "dilute substitutional solute", "of": {"solute": "P"}, "method": {"name": "r²SCAN supercell, relaxed in a fixed cell and corrected for its strain", "program": "dft", "known_error": "In pure non-magnetic metals, plain r²SCAN missed 22 measured heats of solution by 0.13 eV on average and up to 0.5, 32 changes of volume by 0.6 Å³ and up to 3.8, with transition metals' the worst, and 18 bindings with a vacancy by 0.07 eV and up to 0.2, and all three heats at saturation were 0.3 to 0.7 eV too high; no compound was checked."}, "notes": ["One atom of P took the place of one of Si or Nb in a supercell of 64 atoms that repeats every 10.4 Å, and the atoms were relaxed in the fixed cell. Each of four unlike sites was calculated.", "An element's sites are numbered in the order in which the structure lists them."], "values": {"replaces": "Si", "heat_of_solution_from_its_element_eV": -3.04, "chemical_potential_of_the_replaced_atom_for_that_heat_from_its_element_eV": -1.97, "heat_of_solution_at_saturation_eV": -0.13, "change_of_volume_Å3_per_solute_atom": -2.3}, "structure": {"origin_choice": 2, "cell": {"a": 10.227, "c": 5.206}, "sites": [["Nb", "8g", 0.0363, 0.5602, 0.2351], ["Nb", "8g", 0.1042, 0.2335, 0.0239], ["Nb", "8g", 0.153, 0.6652, 0.7157], ["Si", "8g", 0.0444, 0.2216, 0.5303]], "relaxed_in": "r²SCAN", "starting_structure": "a measured one from the Crystallography Open Database"}, "ground_state": {"method": "r²SCAN", "program": "dft", "energy_above_hull_meV_per_atom": 11, "magnetic_order": "none"}, "notes_on_the_results": {"notes": ["Its heat of solution on Si is −3.04 eV, counted from black P (space group Cmce; measured enthalpies usually start from red P or else from white P, which lies higher), so dissolving it gives off heat. That is for the growth of the host that favours the solute most, with a chemical potential, counted from the element at 0 K, of −1.97 eV for Si, in equilibrium with elemental Nb and solid Nb₅Si₃ from the Materials Project. The heat would be 0.53 eV on Nb1, 0.67 eV on Nb3 and 1.37 eV on Nb2, in the growth that favours each. At saturation the heat on Si is −0.13 eV, with chemical potentials, counted from the elements at 0 K, of −2.91 eV for P and −1.97 eV for Si, in equilibrium with elemental Nb, solid Nb₅Si₃ from the Materials Project and solid Nb₃P from the Materials Project. With little or no cost even then, it may dissolve far beyond the dilute limit, or form a compound that isn't listed.", "With the P on Si, relaxing moves the nearest atoms: 9 Nb by 0.02 Å inwards on average. The P ends 0.02 Å off the site, and as nearest neighbours has 9 Nb at 2.55 to 2.84 Å. By the cell's stress and the host's bulk modulus, each atom of P would shrink the crystal by 2.3 Å³, or 13% of a mean atom's volume. This state has no moments, and no run started with one on the solute.", "On Nb1 the P would change the volume by −2.7 Å³, ends 0.78 Å off the site, and has 2 Si at 2.47 to 2.63 Å and 6 Nb at 2.60 to 2.86 Å. On Nb3 it would change the volume by −1.1 Å³, ends 0.83 Å off the site, and has 6 Nb at 2.50 to 2.85 Å and 2 Si at 2.74 to 2.90 Å. On Nb2 it would change the volume by +1.9 Å³, ends 0.89 Å off the site, and has 5 Nb at 2.46 to 2.91 Å and 2 Si at 2.48 to 2.80 Å.", "No site between the atoms was calculated. Each cell was relaxed again after the P had been pushed 0.3 Å off its place, so that no symmetry could hold it. That gained no more than 0.02 eV. A lower form may still have been missed. Zero-point motion and the entropy of vibrations are left out."]}, "run_times": {"this_property": ["Choice of a supercell: 3 s on 16 vCPUs (AMD EPYC).", "r²SCAN single point, 11 runs: from 27 s (32 atoms, 320 k-points) to 4.7 min (64 atoms, 160 k-points) on 16 vCPUs (AMD EPYC), summing to 31 min.", "r²SCAN relaxation in a fixed cell, 12 runs (64 atoms, 3×3×3 k-mesh): from 76 s (4 steps) to 2.6 min (8 steps) on 16 vCPUs (AMD EPYC), summing to 23 min.", "Together these used 15 vCPU-hours.", "Its runs, timed or not, include those on the perfect crystal, but not any shared ones behind its elements' energies and its competing phases."]}}